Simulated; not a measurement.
{"formula": "CsMn(HSO4)(SO4)·2H2O", "space_group": "P1", "property": "magnetic ground state among collinear orders", "method": {"name": "r²SCAN+U (U = 1.7 eV on Mn)", "program": "dft", "known_error": "On oxides and halides with a U in our tests, it told rightly whether a magnet has a net moment or is an antiferromagnet in 158 of 184, missed measured ordered moments by 0.3 μB on average, and gave an order to 10 of 11 that really have none. Its competing phases and elements may have used any of our builds. Put on one zero, their energies agreed within 0.13 meV per atom in nine of ten, but about one magnetic run in fifty ended in another state."}, "notes": ["The moments are spins alone, and a site's is that within a sphere whose radius is about 0.4 of its atom's shortest bond.", "In our tests on oxides of divalent Mn or Ni, the gap in r²SCAN with a U was mostly too narrow, by up to 1.8 eV."], "caution": "Some of these results are doubtful; see the notes after them.", "structure": {"cell": {"a": 4.791, "b": 5.919, "c": 8.604, "alpha": 103.69, "beta": 96.12, "gamma": 93.82}, "sites": [["Cs", "1a", 0.0075, -0.0123, 0.0068], ["Mn", "1a", 0.0004, 0.9926, 0.4997], ["H", "1a", -0.0314, 0.3532, 0.3438], ["H", "1a", 0.3746, 0.7253, 0.6429], ["H", "1a", 0.5102, 0.4671, -0.0106], ["H", "1a", 0.6531, 0.2903, 0.3588], ["H", "1a", 1.0697, 0.6335, 0.6563], ["S", "1a", 0.4378, 0.6803, 0.2705], ["S", "1a", 0.5699, 0.3109, 0.7359], ["O", "1a", 0.1865, 0.7726, 0.653], ["O", "1a", 0.2712, 0.8815, 0.3208], ["O", "1a", 0.2803, 0.4558, 0.2635], ["O", "1a", 0.2972, 0.2863, 0.6353], ["O", "1a", 0.5131, 0.6851, 0.1068], ["O", "1a", 0.5104, 0.3025, 0.9093], ["O", "1a", 0.6974, 0.708, 0.3861], ["O", "1a", 0.7268, 0.5338, 0.7459], ["O", "1a", 0.7261, 0.1066, 0.6864], ["O", "1a", 0.8352, 0.2283, 0.3565]], "relaxed_in": "r²SCAN+U (U = 1.7 eV on Mn)", "starting_structure": "a calculated one from the Alexandria database"}, "values": {"magnetic_order": "ferromagnetic", "kind_of_order_is_decided_in_this_method": false, "net_moment_μB_per_formula_unit": 5.0, "magnetisation_T": 0.25, "site_moments_μB": {"Mn": 4.25}, "list_of_orders": [{"order": "spins opposed in all of the Mn–Mn pairs at 4.79 Å, none at 5.92 Å and none at 8.60 Å", "energy_meV_per_magnetic_atom": -0.2}, {"order": "spins opposed in all of the Mn–Mn pairs at 4.79 Å, all at 5.92 Å and all at 8.60 Å", "energy_meV_per_magnetic_atom": -0.2}, {"order": "spins opposed in all of the Mn–Mn pairs at 4.79 Å, all at 5.92 Å and none at 8.60 Å", "energy_meV_per_magnetic_atom": -0.2}, {"order": "spins opposed in all of the Mn–Mn pairs at 4.79 Å, none at 5.92 Å and all at 8.60 Å", "energy_meV_per_magnetic_atom": -0.2}, {"order": "parallel spins", "energy_meV_per_magnetic_atom": 0}]}, "ground_state": {"method": "r²SCAN+U", "program": "dft", "energy_above_hull_meV_per_atom": 5}, "notes_on_the_results": {"notes": ["By their coarse meshes of k-points, the list's energies can be several meV off.", "The lowest orders that were compared lie within 1 meV per magnetic atom of each other, so in this method the crystal would order only below about 10 K, if at all, unless other pairs of spins couple more strongly.", "The magnetic order is undecided, since the lowest states are too close to rank with confidence. One of them has opposed spins and no net moment, and the values are for another.", "No state is clearly lower than this one, of those found from eight collinear starts. The list's distances and energies, per Mn, are from rougher runs with fewer k-points, on the structure relaxed from parallel spins. With the full k-points, and relaxed only where that promised a gain, the best other state lies 0.2 meV per Mn lower. That is so slight that parallel spins are shown by convention. The gap depends on the order: in r²SCAN+U and on the same k-points, another state, with opposed spins and no net moment, has a gap that is 0.15 eV wider. The list leaves out further states, from −0.1 up."]}}